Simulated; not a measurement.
{"title": "On GaF₃(01-12) at its fivefold site, TiCl₄ hands one Cl to one Ga atom, and leaves with one of the surface's halogen atoms", "sort": "barrier of a ligand exchange", "process": "A model of a step in thermal atomic layer etching. Materials and reagents are varied systematically, so this pair needn't be a known or workable etch.", "equation": "F* + TiCl₄ → Cl* + TiFCl₃", "notation": "A star marks what is bound to the surface. Each gas is the one written molecule, though some would condense or form dimers, as those of Al and Ga do strongly.", "surface": "GaF₃(01-12) at its fivefold site. The reacting atom is one of the top Ga atoms, chosen for its low coordination. It starts with 5 F as neighbours, of which no F is terminal. Only paths that hand the ligand to that atom were searched.", "series": [{"series": "On fluorides and fluorinated surfaces, TiCl₄ hands one Cl to a metal atom, and leaves with one of the surface's halogen atoms", "what_changes": "the surface", "here": "GaF₃(01-12) at its fivefold site"}, {"series": "On surfaces of GaF₃, TiCl₄ hands one Cl to a metal atom, and leaves with one of the surface's halogen atoms", "what_changes": "the face or the site", "here": "GaF₃(01-12) at its fivefold site"}, {"series": "On the fivefold site of the (01-12) face of a trifluoride of corner-sharing octahedra, TiCl₄ hands one Cl to a metal atom, and leaves with one of the surface's halogen atoms", "what_changes": "the compound", "here": "GaF₃"}, {"series": "On GaF₃(01-12) at its fivefold site, a reagent hands one Cl to one Ga atom, and leaves with one of the surface's halogen atoms", "what_changes": "the reagent", "here": "TiCl₄"}, {"series": "On GaF₃(01-12) at its fivefold site, MCl₄ hands one Cl to one Ga atom, and leaves with one of the surface's halogen atoms", "what_changes": "the central atom M", "here": "Ti"}, {"series": "On GaF₃(01-12) at its fivefold site, TiCl₄ hands one Cl after another to one Ga atom", "what_changes": "the number that the atom has already", "here": 0}, {"series": "On GaF₃(01-12) at its fivefold site, TiL₄ hands one L to one Ga atom, and leaves with one of the surface's halogen atoms", "what_changes": "the ligand L", "here": "Cl"}], "method": {"slab": "The slab was cut from the crystal, at r²SCAN+rVV10's lattice, as a stoichiometric and nonpolar one whose ending the learned potential PET-MAD chose. Both its sides were relaxed in r²SCAN+rVV10 before its lowest atoms were held. For this record DFT relaxed all but the 56 held atoms of the slab's 192 (Ga₄₈F₁₄₄), in a periodic cell of 14.21 by 14.21 Å at 86° (2.01 nm²) that is 27.5 Å high.", "dft": "Plane-wave PAW DFT, with a cutoff of 570 eV (around which the plane waves fade out), the Γ point alone, Gaussian smearing of 0.02 eV and a dipole correction. Each gas is one molecule in a box, at the same cutoff. Structures were converged on r²SCAN+rVV10's own forces, to 0.03 eV/Å unless a doubt says otherwise, by our optimiser, in which a learned potential only chooses the next point. Each energy is then a single point with a search for lower electronic states, magnetic ones included. The values in HSE06-D3(BJ), rev-vdW-DF2, RPBE and ωB97M-V are such single points on r²SCAN+rVV10's structures, and not those methods' own minima or saddles. RPBE has no dispersion term, so can put a state that dispersion binds, as it does a large adsorbed molecule, far too high.", "search": "Paths were searched with the potential PET-MAD (PET-MAD-S 1.6, learned from r²SCAN without spin), with D3(BJ) added. From 64 choices of reacting atoms it relaxed 260 poses with the bonds half made, tried to climb from 46 of them to saddles, and drove the bonds from 20 other starts, and found 42 paths, repeats included. The choices were of these sorts: Ti goes to a terminal F that isn't bonded to that Ga atom; Ti goes to a bridging F of the same Ga atom; Ti goes to a bridging F that isn't bonded to that Ga atom. 2 of the lowest paths were then tried in DFT. The record gives one that runs downhill from the gas if there is one, and otherwise the lowest, preferring those without side reactions. A lower path, or another reaction altogether, may exist. Any barrier between the gas and the path's start wasn't searched for in DFT. Where a path's products lie above its saddle, it was ranked mostly by their energy in the potential. The potential also searched for deeper bound states, from about 30 starts in which the ligand had already passed.", "zero_point_terms": "They are harmonic, from the vibrations of 13 atoms at and around the reacting bonds, with all the others held.", "warnings": "The optimiser's points go through the program's interface for dynamics, which can warn of a trajectory's energy whenever the search jumps to an unrelated structure. A real change of electronic state at a given structure shows against its single point, and is then listed as a doubt."}, "known_errors": ["This sort missed our check against the temperatures at which chlorosilanes begin to exchange Cl for F on fluoride powders, which tests only an order. Over 14 cases, the path's highest point over the free reagent in r²SCAN+rVV10 put 16 of 22 like pairs (73%) in the measured order, where the mark was 75% and chance gives 50%. No other reagent or sort of surface was tested. Si(CH₃)₄, which doesn't react, lay above SiCl₄ on 5 of the 5 fluorides that have both values, where the mark was 5 of 6. No single step's measured barrier was found.", "A search with twice the effort and another seed led DFT to a highest saddle or a product over 0.1 eV lower in 8 of 28 repeated cases (by up to 1.19 eV), and to another sort of outcome in 3. On bare oxides alone, it found a lower one in 4 of 7. A finer k-mesh changed 14 cases' energies by 0.003 eV on average (0.4% of their mean size), and by at most 0.01.", "Molecules and crystals passed our check of the changes between like cases, against measured or tabulated enthalpies, which include the vibrations that these energies lack. r²SCAN+rVV10's mean errors, with their shares of the enthalpies' mean size, were 0.17 eV (5%) for 19 sublimations of halides, 0.10 eV (9%) for 13 gaseous dimers and adducts, 0.31 eV (33%) for 9 gas reactions that each exchange two to four F for Cl (half of it from InF₃ alone) and 0.33 eV (35%) for 4 reactions that form gaseous acetylacetonates. In the first two groups its values mostly lie above the enthalpies. On r²SCAN+rVV10's structures the four shares were 4, 8, 50 and 52% in HSE06-D3(BJ); 11, 10, 39 and 46% in rev-vdW-DF2; 43, 42, 41 and 53% in RPBE; 4, 5, 35 and 24% in ωB97M-V.", "Energies are electronic ones, extrapolated to no smearing, with no zero-point, thermal or entropy terms and no spin–orbit coupling. They hold for this slab and coverage, and the slab's size wasn't varied for this case."], "reacting_bonds": {"site_and_mechanism": "Ti goes to a terminal F that isn't bonded to that Ga atom", "bonds_to_form": ["Cl196–Ga44", "Ti193–F183"], "bonds_to_break": ["Ti193–Cl196"]}, "outcome": "No saddle was found on this path. The path rose to a shallow minimum 0.67 eV above its start. So as far as it was followed, this path needs only the rise to the products apart. The rest of the way to the gas wasn't calculated. Off this path, a larger rise is the leaving molecule's desorption (with any later settling of the surface), after the exchange, from the most strongly bound state that a separate search found.", "values": [{"quantity": "rise with no saddle", "definition": "The energy of the products apart less that of the path's start. r²SCAN+rVV10 found no saddle on the way. The other methods didn't test for one.", "eV": {"r²SCAN+rVV10": 1.25, "HSE06-D3(BJ)": 0.99, "rev-vdW-DF2": 0.78, "RPBE": -0.59, "ωB97M-V": 1.07}, "agreement": "The slab's 4 methods with dispersion span 0.47 eV, or 38% of r²SCAN+rVV10's value. RPBE, without dispersion, has the opposite sign to r²SCAN+rVV10.", "zero_point_term_to_add_eV": {"r²SCAN+rVV10": -0.04}}, {"quantity": "largest rise", "definition": "Each method's own largest rise from one state to a later one, between the reactants and the products, among the path's states that it calculated. In r²SCAN+rVV10 it's from the path's start to the products apart.", "eV": {"r²SCAN+rVV10": 1.25, "HSE06-D3(BJ)": 0.99, "rev-vdW-DF2": 0.78, "RPBE": 0.41, "ωB97M-V": 1.07}, "agreement": "The slab's 4 methods with dispersion span 0.47 eV, or 38% of r²SCAN+rVV10's value.", "zero_point_term_to_add_eV": {"r²SCAN+rVV10": -0.04}}, {"quantity": "adsorption energy", "definition": "The energy of the path's start less that of the reactants apart. It's negative where the gas binds. That state is a chemically bound adduct, with Ti193–F183 formed. Only places near the reacting sites were searched.", "eV": {"r²SCAN+rVV10": -1.68, "HSE06-D3(BJ)": -1.44, "rev-vdW-DF2": -1.23, "RPBE": 0.22, "ωB97M-V": -1.57}, "agreement": "The slab's 4 methods with dispersion agree on the sign, and span 0.45 eV, or 27% of r²SCAN+rVV10's value. RPBE, without dispersion, has the opposite sign to r²SCAN+rVV10.", "zero_point_term_to_add_eV": {"r²SCAN+rVV10": 0.04}}, {"quantity": "reaction energy", "definition": "The energy of the products apart less that of the reactants apart. It's negative where the step releases energy. The surface after was relaxed from this path's end, and may not be in its lowest form.", "eV": {"r²SCAN+rVV10": -0.42, "HSE06-D3(BJ)": -0.46, "rev-vdW-DF2": -0.44, "RPBE": -0.37, "ωB97M-V": -0.5}, "agreement": "The slab's 4 methods with dispersion agree on the sign, and span 0.08 eV, or 19% of r²SCAN+rVV10's value. RPBE, without dispersion, has the same sign as r²SCAN+rVV10.", "zero_point_term_to_add_eV": {"r²SCAN+rVV10": 0.0}}, {"quantity": "reaction energy before anything leaves", "definition": "The energy of the path's end less that of the reactants apart.", "eV": {"r²SCAN+rVV10": -1.01, "HSE06-D3(BJ)": -0.9, "rev-vdW-DF2": -0.7, "RPBE": 0.41, "ωB97M-V": -1.01}, "agreement": "The slab's 4 methods with dispersion agree on the sign, and span 0.31 eV, or 31% of r²SCAN+rVV10's value. RPBE, without dispersion, has the opposite sign to r²SCAN+rVV10.", "zero_point_term_to_add_eV": {"r²SCAN+rVV10": 0.03}}, {"quantity": "desorption energy of what leaves", "definition": "The energy of the products apart less that of the path's end. It includes the surface's relaxation afterwards, and no barrier to it was searched for.", "eV": {"r²SCAN+rVV10": 0.58, "HSE06-D3(BJ)": 0.45, "rev-vdW-DF2": 0.26, "RPBE": -0.78, "ωB97M-V": 0.51}, "agreement": "The slab's 4 methods with dispersion agree on the sign, and span 0.32 eV, or 55% of r²SCAN+rVV10's value. RPBE, without dispersion, has the opposite sign to r²SCAN+rVV10.", "zero_point_term_to_add_eV": {"r²SCAN+rVV10": -0.03}}, {"quantity": "energy of the deepest bound state that a separate search found", "definition": "From the reactants apart. The potential proposed it, and DFT relaxed it. The way into it wasn't calculated. In it the exchange is done, and the molecule that is to leave is still adsorbed. It has the bonds Ga42–Cl195 2.39, Ga44–Cl197 2.43, Ga45–Cl196 2.14, F182–Ti193 1.94, F183–Ti193 1.72, Ti193–Cl194 2.14, Ti193–Cl195 2.38 and Ti193–Cl197 2.39 Å.", "eV": {"r²SCAN+rVV10": -2.15, "HSE06-D3(BJ)": -1.9, "rev-vdW-DF2": -1.67, "RPBE": -0.17, "ωB97M-V": -2.11}, "agreement": "The slab's 4 methods with dispersion agree on the sign, and span 0.48 eV, or 22% of r²SCAN+rVV10's value. RPBE, without dispersion, has the same sign as r²SCAN+rVV10."}, {"quantity": "rise from that state", "definition": "The energy of the leaving gas and the surface after the step, less that state's. It is the leaving molecule's desorption (with any later settling of the surface), after the exchange, from the most strongly bound state that a separate search found. It matters only if the molecule reaches that state. The other values count from the path's own states.", "eV": {"r²SCAN+rVV10": 1.72, "HSE06-D3(BJ)": 1.45, "rev-vdW-DF2": 1.23, "RPBE": -0.21, "ωB97M-V": 1.61}, "agreement": "The slab's 4 methods with dispersion span 0.49 eV, or 28% of r²SCAN+rVV10's value. RPBE, without dispersion, has the opposite sign to r²SCAN+rVV10."}], "notes": ["Once the gas had left, the ligand moved to another atom, from Ga44 to Ga45.", "DFT also converged a saddle of a proposed path, at -0.93 eV from the reactants apart, which isn't on the path that is given."], "states": {"about": "All of these are r²SCAN+rVV10's, unless a key names another method. An atom's number is its place in the cell, and a bonded neighbour is any atom within about 1.3 times the sum of the covalent radii, which at a saddle can be a mere contact. Energies count from the surface before the step, with any arriving gas far away. A slab's gap and edges are those of the whole thin slab at its k-points, surface states and underside included, so they aren't the material's own. Where a molecule has no bound empty level, its LUMO is a state of its box. The dipole is the whole cell's, and is positive where its positive end is on top.", "in_order": [{"state": "the surface before the step", "is": "a minimum", "bonded_neighbours_Å": {"Ga44": "F173 1.83, F96 1.84, F172 1.84, F171 1.85, F175 1.85", "F183": "Ga45 1.74"}, "bader_charges_e": {"Ga44": 2.23, "F183": -0.72}, "gap_eV": {"r²SCAN+rVV10": 4.49, "HSE06-D3(BJ)": 6.03}, "band_edges_from_the_vacuum_eV": {"r²SCAN+rVV10": {"highest_filled": -10.25, "lowest_empty": -5.76}, "HSE06-D3(BJ)": {"highest_filled": -11.43, "lowest_empty": -5.4}}, "dipole_e_Å": 0.0}, {"state": "the arriving gas", "is": "a molecule of TiCl₄", "lengths_Å": {"Ti193–Cl196": 2.17}, "bonded_neighbours_Å": {"Ti193": "Cl194 2.17, Cl197 2.17, Cl196 2.17, Cl195 2.17", "Cl196": "Ti193 2.17"}, "bader_charges_e": {"Ti193": 2.03, "Cl196": -0.51}, "homo_lumo_gap_eV": {"r²SCAN+rVV10": 4.07, "HSE06-D3(BJ)": 5.11}}, {"state": "the path's start", "is": "a minimum", "energy_eV": -1.68, "lengths_Å": {"Cl196–Ga44": 2.4, "Ti193–F183": 1.95, "Ti193–Cl196": 2.4}, "bonded_neighbours_Å": {"Ga44": "F172 1.87, F171 1.87, F96 1.90, F173 1.91, F175 1.91, Cl196 2.40", "F183": "Ga45 1.85, Ti193 1.95", "Ti193": "F183 1.95, Cl194 2.14, Cl195 2.15, Cl197 2.40, Cl196 2.40", "Cl196": "Ti193 2.40, Ga44 2.40"}, "bader_charges_e": {"Ga44": 2.17, "F183": -0.73, "Ti193": 2.12, "Cl196": -0.54, "sum over the atoms from the gas": 0.22}, "gap_eV": {"r²SCAN+rVV10": 3.24, "HSE06-D3(BJ)": 4.32}, "dipole_e_Å": 0.83, "other_bonds_since_the_reactants": "Ga16–Cl197 formed"}, {"state": "the path's end", "is": "a minimum", "energy_eV": -1.01, "lengths_Å": {"Cl196–Ga44": 2.16, "Ti193–F183": 1.83, "Ti193–Cl196": 4.12}, "bonded_neighbours_Å": {"Ga44": "F172 1.90, F96 1.91, F171 1.92, F173 1.98, F175 1.99, Cl196 2.16", "F183": "Ti193 1.83, Ga45 1.97", "Ti193": "F183 1.83, Cl195 2.14, Cl194 2.14, Cl197 2.18", "Cl196": "Ga44 2.16"}, "bader_charges_e": {"Ga44": 2.11, "F183": -0.69, "Ti193": 2.12, "Cl196": -0.59}, "gap_eV": {"r²SCAN+rVV10": 1.91, "HSE06-D3(BJ)": 3.05}, "dipole_e_Å": 1.02}, {"state": "the surface after the step", "is": "a minimum", "lengths_Å": {"Cl196–Ga44": 3.87}, "bonded_neighbours_Å": {"Ga44": "F173 1.83, F96 1.84, F172 1.84, F171 1.84, F175 1.85", "Cl196": "Ga45 2.14"}, "bader_charges_e": {"Ga44": 2.22, "Cl196": -0.56}, "gap_eV": {"r²SCAN+rVV10": 3.32, "HSE06-D3(BJ)": 4.37}, "band_edges_from_the_vacuum_eV": {"r²SCAN+rVV10": {"highest_filled": -9.01, "lowest_empty": -5.69}, "HSE06-D3(BJ)": {"highest_filled": -9.7, "lowest_empty": -5.33}}, "dipole_e_Å": 0.08, "other_bonds_since_the_reactants": "Ga45–Cl196 formed"}, {"state": "the leaving gas", "is": "a molecule of TiCl₃F", "lengths_Å": {"Ti193–F183": 1.74}, "bonded_neighbours_Å": {"F183": "Ti193 1.74", "Ti193": "F183 1.74, Cl194 2.18, Cl195 2.18, Cl197 2.18"}, "bader_charges_e": {"F183": -0.59, "Ti193": 2.13}, "homo_lumo_gap_eV": {"r²SCAN+rVV10": 4.17, "HSE06-D3(BJ)": 5.21}}]}, "structures": {"about": "Positions in Å of the reacting groups and the atoms that hold them, with the vacuum along +z. The minima and saddles are r²SCAN+rVV10's. The slab is periodic in its plane, so two bonded atoms may be printed a cell apart.", "the path's start": "Ga16 -2.55 4.24 14.93; Ga44 1.17 7.71 14.95; Ga45 1.05 4.13 14.87; F96 -0.62 7.26 15.39; F171 2.96 8.08 14.52; F172 0.90 9.51 15.39; F173 0.67 8.05 13.15; F175 1.54 5.90 14.46; F183 0.82 4.61 16.65; Ti193 -0.15 5.69 17.94; Cl194 0.66 4.78 19.70; Cl195 -1.48 7.18 18.75; Cl196 1.54 7.25 17.28; Cl197 -1.90 4.19 17.27", "the path's end": "Ga16 -2.64 4.22 14.76; Ga44 1.26 7.73 15.07; Ga45 1.05 4.15 14.90; F96 -0.57 7.26 15.30; F171 3.03 8.11 14.42; F172 0.88 9.57 15.33; F173 0.74 8.03 13.18; F175 1.52 5.85 14.45; F183 0.75 4.48 16.83; Ti193 -0.21 3.88 18.27; Cl194 0.35 1.86 18.71; Cl195 0.10 5.14 19.97; Cl196 1.79 7.30 17.12; Cl197 -2.29 3.95 17.63", "the deeper bound state": "Ga42 4.98 11.26 14.94; Ga44 1.23 7.80 14.93; Ga45 0.95 4.24 15.15; F96 -0.51 7.34 15.39; F171 3.05 8.13 14.46; F172 0.85 9.59 15.26; F173 0.73 8.09 13.12; F175 1.57 5.98 14.58; F182 4.61 8.18 16.66; F183 2.52 10.64 18.23; Ti193 3.62 9.37 17.83; Cl194 4.26 8.65 19.74; Cl195 5.40 10.84 17.25; Cl196 0.42 4.72 17.17; Cl197 1.88 7.83 17.28"}, "run_times": ["search for a molecule's low forms with the learned potential OrbMol-v2, 2 runs (5 atoms): 14 to 16 s each on 8 vCPUs (AMD EPYC).", "search for the step's paths with the learned potential PET-MAD and D3(BJ) (197 atoms): 5,201 s on 16 vCPUs (AMD EPYC).", "r²SCAN+rVV10 relaxation, with the learned potential PET-MAD choosing the steps, 12 runs (192 to 197 atoms): 59 to 258 s each on 16 vCPUs (AMD EPYC).", "r²SCAN+rVV10 single point, with a search for lower electronic states, 14 runs (192 to 197 atoms): 102 to 526 s each on 16 vCPUs (AMD EPYC, Intel Xeon).", "r²SCAN+rVV10 relaxation of a molecule in the DFT code, with the learned potential PET-MAD choosing the steps, 3 runs (5 atoms): 20 to 22 s each on 8 vCPUs (AMD EPYC).", "r²SCAN+rVV10 single point of a molecule in the DFT code, with a search for lower electronic states, 5 runs (5 atoms): 30 to 46 s each on 8 vCPUs (AMD EPYC).", "r²SCAN+rVV10 search for saddles and their ends in the DFT code, with the learned potential PET-MAD choosing the steps (197 atoms): 1,969 s on 16 vCPUs (AMD EPYC).", "rev-vdW-DF2 single point of a molecule in the DFT code, with a search for lower electronic states, 4 runs (5 atoms): 15 to 27 s each on 8 vCPUs (AMD EPYC).", "RPBE single point of a molecule in the DFT code, with a search for lower electronic states, 4 runs (5 atoms): 8 to 14 s each on 8 vCPUs (AMD EPYC).", "HSE06-D3(BJ) single point of a molecule in the DFT code, with a search for lower electronic states, 2 runs (5 atoms): 21 to 23 s each on 8 vCPUs (AMD EPYC).", "ωB97M-V single point of a molecule in the DFT code, with a search for lower electronic states, 2 runs (5 atoms): 53 to 58 s each on 8 vCPUs (AMD EPYC).", "rev-vdW-DF2 single point, with a search for lower electronic states, 4 runs (192 to 197 atoms): 66 to 157 s each on 16 vCPUs (AMD EPYC, Intel Xeon).", "RPBE single point, with a search for lower electronic states, 4 runs (192 to 197 atoms): 50 to 177 s each on 16 vCPUs (AMD EPYC, Intel Xeon).", "HSE06-D3(BJ) single point, with a search for lower electronic states, 3 runs (192 atoms): 19 to 21 s each on one H200.", "ωB97M-V single point, with a search for lower electronic states, 3 runs (192 atoms): 53 to 58 s each on one H200.", "rev-vdW-DF2 single points on 3 structures in the DFT code, with a search for lower electronic states (197 atoms): 240 s on 16 vCPUs (AMD EPYC).", "RPBE single points on 3 structures in the DFT code, with a search for lower electronic states (197 atoms): 196 s on 16 vCPUs (AMD EPYC).", "HSE06-D3(BJ) single points on 3 structures in the DFT code, with a search for lower electronic states (197 atoms): 71 s on one H100.", "ωB97M-V single points on 3 structures in the DFT code, with a search for lower electronic states (197 atoms): 183 s on one H100.", "r²SCAN+rVV10 force constants by finite differences in the DFT code, 4 runs (192 to 197 atoms): 720 to 1,667 s each on 16 vCPUs (AMD EPYC).", "r²SCAN+rVV10 force constants by finite differences in the DFT code, 2 runs (5 atoms): 84 to 97 s each on 8 vCPUs (AMD EPYC).", "search for bound states with the learned potential PET-MAD and D3(BJ) (197 atoms): 471 s on 16 vCPUs (AMD EPYC).", "HSE06-D3(BJ) single point, with a search for lower electronic states (197 atoms): 37 s on one H100.", "ωB97M-V single point, with a search for lower electronic states (197 atoms): 72 s on one H100.", "search for low forms with the learned potential PET-MAD and D3(BJ) (192 atoms): 2,413 s on 16 vCPUs (AMD EPYC).", "r²SCAN+rVV10 relaxation of a molecule in the DFT code, with the learned potential OrbMol-v2 choosing the steps, 2 runs (5 atoms): 15 to 17 s each on 16 vCPUs (AMD EPYC).", "HSE06-D3(BJ) single point of a molecule in the DFT code, with a search for lower electronic states (5 atoms): 10 s on one H100.", "ωB97M-V single point of a molecule in the DFT code, with a search for lower electronic states, 2 runs (5 atoms): 13 to 16 s each on one H200.", "HSE06-D3(BJ) single point of a molecule in the DFT code, with a search for lower electronic states (5 atoms): 14 s on one H200."]}